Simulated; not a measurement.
{"series": "Loss of X from W(OH)5X as a radical, in the gas", "what_changes": "the ligand X", "about": "These values are gathered from the members' own records, and the series may have further members that aren't given here. A pair of members is compared in the methods that have both. The methods disagree on it if two put it in opposite orders, each by more than any stated margin, and it's otherwise too close to tell if one is within that margin. Signs are counted likewise. A percentage is null where the mean size is within the margin. Agreement between methods doesn't show that they're right.", "quantities": [{"quantity": "the reaction's enthalpy at 298 K, in kJ/mol", "methods_and_checks": ["Single points, in Gaussian bases, on PBE0-D3(BJ) structures, with shared vibrational and spin–orbit terms. CCSD(T) is in a triple-zeta basis, with MP2's correction to quadruple zeta. A member may never have been made. The check that follows covers only the members that are marked as within it. On 30 measured transition metals' bond enthalpies (nearly all to F, Cl or methyl, and none of them to Zr or Hf), ωB97M-V is off by a mean of 18 kJ/mol (4.8%), and passes the marks that were set beforehand."], "members": [{"member": "WF(OH)5 (X = F)", "note": "It's within the check.", "ωB97M-V": 423.6, "PBE0-D3(BJ)": 426.0, "r²SCAN-D4": 465.9, "ωB97M(2)": 432.9, "CCSD(T)": 432.2}, {"member": "WCl(OH)5 (X = Cl)", "note": "It's within the check.", "ωB97M-V": 266.4, "PBE0-D3(BJ)": 280.6, "r²SCAN-D4": 309.1, "ωB97M(2)": 278.5, "CCSD(T)": 270.3}, {"member": "W(OH)6 (X = OH, hydroxo)", "ωB97M-V": 309.0, "PBE0-D3(BJ)": 313.5, "r²SCAN-D4": 342.6, "ωB97M(2)": 325.8, "CCSD(T)": 322.1}], "agreement": {"margin": 4.0, "all methods": {"on_each_member's_sign": {"agree": 3, "disagree": 0}, "on_each_pair's_order": {"agree": 3, "disagree": 0}}, "PBE0-D3(BJ) against ωB97M-V": {"on_each_member's_sign": {"agree": 3, "disagree": 0}, "on_each_pair's_order": {"agree": 3, "disagree": 0}, "mean_difference": 7.03, "mean_absolute_difference_as_percent_of_the_mean_size": 2.1, "mean_absolute_difference_in_changes_between_members_as_percent_of_their_mean_size": 7.5}, "r²SCAN-D4 against ωB97M-V": {"on_each_member's_sign": {"agree": 3, "disagree": 0}, "on_each_pair's_order": {"agree": 3, "disagree": 0}, "mean_difference": 39.5, "mean_absolute_difference_as_percent_of_the_mean_size": 11.9, "mean_absolute_difference_in_changes_between_members_as_percent_of_their_mean_size": 5.8}, "ωB97M(2) against ωB97M-V": {"on_each_member's_sign": {"agree": 3, "disagree": 0}, "on_each_pair's_order": {"agree": 3, "disagree": 0}, "mean_difference": 12.7, "mean_absolute_difference_as_percent_of_the_mean_size": 3.8, "mean_absolute_difference_in_changes_between_members_as_percent_of_their_mean_size": 4.8}, "CCSD(T) against ωB97M-V": {"on_each_member's_sign": {"agree": 3, "disagree": 0}, "on_each_pair's_order": {"agree": 3, "disagree": 0}, "mean_difference": 8.53, "mean_absolute_difference_as_percent_of_the_mean_size": 2.6, "mean_absolute_difference_in_changes_between_members_as_percent_of_their_mean_size": 5.9}}}, {"quantity": "the length of the bond that breaks, in Å", "methods_and_checks": ["Relaxed in PBE0-D3(BJ), in the DFT code. On 33 measured gas-phase bond lengths, PBE0-D3(BJ) is off by a mean of 0.009 Å (0.5%), and passes the marks that were set beforehand."], "members": [{"member": "WF(OH)5 (X = F)", "PBE0-D3(BJ)": 1.899}, {"member": "WCl(OH)5 (X = Cl)", "PBE0-D3(BJ)": 2.43}, {"member": "W(OH)6 (X = OH, hydroxo)", "PBE0-D3(BJ)": 1.937}]}]}